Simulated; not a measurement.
{"guest": "In", "face": "tetragonal MoSi₂(112)", "about": "In in place of Mo, from the face inwards. That bears on whether it gathers at the face of a growing film of MoSi2, or is buried in it. The face was cut from the crystal with a = 3.22, c = 7.87 Å, with Si outermost. Its outer atoms shift off their symmetric places, in patterns that lie within 0.02 eV a cell of one another.", "method": "Plane-wave PAW DFT in VASP 6.6.1, with its usual datasets at 450 eV. rev-vdW-DF2 made the structures, from the proposals of the learned potential PET-MAD. RPBE, BEEF-vdW and r²SCAN+rVV10 are single points on those, with all lengths scaled to each one's own lattice. The face is an ideal one, in a small cell with no other defect, and energies are electronic unless they say otherwise. The slab is Mo20Si48, 10.3 Å thick with its lowest 20 atoms held, in a cell of 0.83 nm² by 24 Å. Its k-mesh is 3×2 shifted for structures and 4×4 shifted for energies, which are extrapolated from a Gaussian smearing of 0.2 eV, and have a dipole correction. The slab's runs have no spin, and each state was tested for a magnet from one start in rev-vdW-DF2. As the clean slab relaxed, an atom moved by 0.34 Å from the ideal cut. Against rev-vdW-DF2's, lengths are +0.5% in RPBE, +0.0% in BEEF-vdW, -0.5% in r²SCAN+rVV10. The guest is counted from InH3 less 3/2 H2, in the gas, and the atom that it replaces from solid Mo, which needn't be in equilibrium with this compound.", "search": "One Mo atom was replaced in each of 3 of its planes. At each site, PET-MAD relaxed 32 starts up to 1.5 Å off the site, and DFT the lowest one or two that stayed within 2.4 Å of it and left the other atoms on theirs. Any structure in which whole planes of the film had slid was set aside, even if lower, since these values are for the unfaulted film. The guest may be lower between the atoms, on top of the face, or where a neighbour has filled the site, none of which is sought here, and nor is any barrier.", "known_errors": ["Our check against measurements, mostly quoted ones, had only lone atoms in pure metals, with no halogen and only two on a lattice site. It added the interstitials' zero-point energies. For the deepest H's energy against the enthalpy of solution in the bulk, in 14 cases (H), rev-vdW-DF2 was off by a mean 0.11 eV (24% of their mean size), and by 21% in the changes between them, which met our mark. The first figure is 42% in RPBE, 52% in BEEF-vdW and 23% in r²SCAN+rVV10. For the face's state against the deepest, beside the enthalpy of segregation, in 15 cases (C, S, Si and H), rev-vdW-DF2 was off by a mean 0.29 eV (23% of their mean size), and by 56% in the changes between them, which missed our mark. The first figure is 25% in RPBE, 25% in BEEF-vdW and 30% in r²SCAN+rVV10. Those on a lattice site were off by 0.70 eV (50%) and 0.75 eV (79%), against measurements that we had marked beforehand as weak.", "In random samples, the differences between a case's states and tops moved by a mean 0.01 eV (1% of their mean size) and at most 0.10 eV, in 174 cases, with two more k-points each way in rev-vdW-DF2. Lone atoms' formation energies then moved by a mean 0.01 eV (1% of their mean size) and at most 0.14 eV, in 171 cases. The Bader charges' grid wasn't tested.", "Our DFT code, a second code with its own datasets, differed on the energies between states and tops by a mean 0.02 eV (1% of their mean size) and at most 0.14 eV, in 122 cases, and in r²SCAN+rVV10 by a mean 0.02 eV (1% of their mean size) and at most 0.15 eV, in 122 cases. It didn't repeat the formation energies.", "On lattice sites, a larger slab moved those differences in rev-vdW-DF2 by a mean 0.11 eV (13% of their mean size) and at most 0.53 eV, in 18 cases, and the formation energies by a mean 0.09 eV (5% of their mean size) and at most 0.59 eV, in 20 cases.", "Between the atoms, a larger slab moved those differences in rev-vdW-DF2 by a mean 0.08 eV (4% of their mean size) and at most 0.37 eV, in 9 cases, and the formation energies by a mean 0.05 eV (4% of their mean size) and at most 0.20 eV, in 9 cases.", "With three times the starts, on the same potential, 1 of 119 states and 1 of 15 tops were new or over 0.05 eV lower."], "sites": [{"site_under_the_outermost_atoms_Å": 1.1, "outcome": "No minimum was found with the guest on that site. DFT's starts ended 2 with one of the film's atoms moved by over 1.5 Å."}, {"site_under_the_outermost_atoms_Å": 3.1, "the_guest_lies": "in the site", "formation_energy_eV": {"rev-vdW-DF2": 1.79, "RPBE": 2.32, "BEEF-vdW": 2.13, "r²SCAN+rVV10": 2.27, "range": "0.53 eV, 25% of their mean size", "signs": "agree"}, "energy_over_that_at_5.0_Å_eV": {"rev-vdW-DF2": -0.59, "RPBE": -0.59, "BEEF-vdW": -0.6, "r²SCAN+rVV10": -0.6, "range": "0.01 eV, 2% of their mean size", "signs": "agree"}, "in_rev-vdW-DF2": {"move_off_the_site_Å": 0.36, "height_over_the_clean_face's_outermost_atoms_Å": -2.72, "nearest_neighbours_Å": {"Si": [2.75, 2.76, 2.77, 2.77, 2.82, 2.83, 2.84, 2.91, 2.99, 3.25], "Mo": [2.99, 2.99]}, "bader_charge_e": 0.4, "largest_move_of_a_film_atom_Å": 1.09, "it_and_its_neighbours_Å": "In 0.00 0.00 -2.72; Si 0.00 -2.50 -1.57; Si 0.00 2.35 -1.27; Si 2.34 1.08 -3.71; Si -2.34 1.08 -3.72; Si -2.51 -1.28 -2.44; Si 2.51 -1.27 -2.44; Si 0.00 2.30 -4.39; Si 0.00 -2.36 -4.43; Mo 2.29 1.05 -1.12; Mo -2.30 1.05 -1.12; Si 0.00 -0.09 -5.71; Si -0.01 0.45 0.50"}}, {"site_under_the_outermost_atoms_Å": 5.0, "the_guest_lies": "in the site", "formation_energy_eV": {"rev-vdW-DF2": 2.38, "RPBE": 2.91, "BEEF-vdW": 2.74, "r²SCAN+rVV10": 2.87, "range": "0.53 eV, 19% of their mean size", "signs": "agree"}, "in_rev-vdW-DF2": {"move_off_the_site_Å": 0.13, "height_over_the_clean_face's_outermost_atoms_Å": -4.91, "nearest_neighbours_Å": {"Si": [2.73, 2.74, 2.74, 2.74, 2.75, 2.76, 2.77, 2.77, 2.8, 2.82], "Mo": [3.13, 3.14, 3.27, 3.27]}, "bader_charge_e": 0.34, "largest_move_of_a_film_atom_Å": 0.45, "it_and_its_neighbours_Å": "In 0.00 0.00 -4.91; Si 0.00 2.36 -3.53; Si 0.00 -0.01 -7.64; Si 2.39 -1.17 -4.27; Si -2.40 -1.17 -4.27; Si 0.00 -2.40 -3.57; Si -0.01 -0.02 -2.15; Si 2.40 1.14 -5.68; Si -2.40 1.14 -5.68; Si 0.00 2.36 -6.42; Si 0.00 -2.36 -6.45; Mo 2.26 1.10 -3.04; Mo -2.26 1.11 -3.04; Mo 2.28 -1.15 -6.96; Mo -2.28 -1.15 -6.96"}}], "doubts": ["Some of these results are doubtful; see the notes after them."], "notes_on_the_results": {"doubts": ["The state at 3.1 Å isn't the lowest that was found. A structure with one of the film's atoms moved by over 1.5 Å lies 0.04 eV lower, in rev-vdW-DF2 on the structures' mesh, and such structures weren't sought for themselves."]}, "run_times": ["rev-vdW-DF2 single points on a crystal at several volumes in VASP, 2 runs (1 to 3 atoms): 353 to 444 s each on 16 vCPUs (AMD EPYC).", "RPBE single points on a crystal at several volumes in VASP, 2 runs (1 to 3 atoms): 25 to 72 s each on 16 vCPUs (AMD EPYC).", "BEEF-vdW single points on a crystal at several volumes in VASP, 2 runs (1 to 3 atoms): 420 to 454 s each on 16 vCPUs (AMD EPYC).", "r²SCAN+rVV10 single points on a crystal at several volumes in VASP, 2 runs (1 to 3 atoms): 94 to 568 s each on 16 vCPUs (AMD EPYC).", "a search with the learned potential PET-MAD, 4 runs (68 atoms): 63 to 111 s each on 16 vCPUs (AMD EPYC).", "rev-vdW-DF2 relaxation of a slab in VASP, with the learned potential PET-MAD choosing the steps, 8 runs (68 atoms): 596 to 2,108 s each on 16 vCPUs (AMD EPYC, Intel Xeon).", "rev-vdW-DF2 single point on a slab in VASP, with Bader's charges by critic2, 4 runs (68 atoms): 591 to 636 s each on 16 vCPUs (AMD EPYC, Intel Xeon).", "RPBE, BEEF-vdW and r²SCAN+rVV10 single points on a slab in VASP, 3 runs (68 atoms): 2,379 to 2,936 s each on 16 vCPUs (Intel Xeon).", "rev-vdW-DF2 test for spin in VASP, 3 runs (68 atoms): 785 to 1,069 s each on 16 vCPUs (AMD EPYC, Intel Xeon).", "rev-vdW-DF2 relaxation of a molecule, and its single points in four functionals, in VASP, 2 runs (2 to 4 atoms): 132 to 344 s each on 16 vCPUs (AMD EPYC)."]}